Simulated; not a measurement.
{"formula": "Zn2GeSiP4", "space_group": "I-4", "property": "shifts of the vibrations at Γ with pressure", "method": {"name": "harmonic modes at Γ, from force constants by perturbation theory in r²SCAN, in cells with 2% less and more volume, with the shape and atoms relaxed", "program": "The DFT code, with our own scripts for the modes and their slopes", "known_error": "In our tests on 14 insulators without moments, half of 62 measured slopes, all under 10 cm⁻¹ per GPa, were met within 0.4, and nine in ten within 1.1."}, "notes": ["A Grüneisen parameter is −d ln ν/d ln V, and a slope is that times the frequency over the bulk modulus, both at zero pressure and 0 K.", "In our tests, two codes' Grüneisen parameters differed by up to 0.15 for lines above 170 cm⁻¹, and mostly by up to 0.4 for those from 90 to 150, and none under 90 was compared. For a line near 90 cm⁻¹ that pressure softens fast, they were −5.9 and −4.4.", "Polar modes are taken at their transverse frequencies.", "The remaining notes are on the crystal's structure and ground state.", "The gap in r²SCAN is typically 20 to 30% too narrow, by our tests."], "values": {"highest_mode_slope_cm-1_per_GPa": 7.0, "highest_mode_gruneisen_parameter": 1.31, "least_gruneisen_parameter_of_modes_from_50_cm-1": -0.5, "modes": [{"frequency_cm-1": 106, "symmetry": "E", "allowed_in": "Raman and infrared", "gruneisen_parameter": -0.5, "slope_cm-1_per_GPa": -0.6, "kinetic_energy_and_motion": "Zn 69%, P 20%"}, {"frequency_cm-1": 126, "symmetry": "B", "allowed_in": "Raman and infrared", "gruneisen_parameter": 0.5, "slope_cm-1_per_GPa": 0.7, "kinetic_energy_and_motion": "Zn 59%, Ge 30%"}, {"frequency_cm-1": 140, "symmetry": "B", "allowed_in": "Raman and infrared", "gruneisen_parameter": 0.6, "slope_cm-1_per_GPa": 0.9, "kinetic_energy_and_motion": "Zn 66%"}, {"frequency_cm-1": 161, "symmetry": "E", "allowed_in": "Raman and infrared", "gruneisen_parameter": 0.4, "slope_cm-1_per_GPa": 0.7, "kinetic_energy_and_motion": "Ge 36%, Zn 35%, P 20%"}, {"frequency_cm-1": 236, "symmetry": "E", "allowed_in": "Raman and infrared", "gruneisen_parameter": 1.17, "slope_cm-1_per_GPa": 3.1, "kinetic_energy_and_motion": "Zn 38%, P 27%, Si 23%"}, {"frequency_cm-1": 289, "symmetry": "B", "allowed_in": "Raman and infrared", "gruneisen_parameter": 0.88, "slope_cm-1_per_GPa": 2.9, "kinetic_energy_and_motion": "Ge 30%, P 28%, Zn 21%"}, {"frequency_cm-1": 323, "symmetry": "A", "allowed_in": "Raman", "gruneisen_parameter": 1.25, "slope_cm-1_per_GPa": 4.5, "kinetic_energy_and_motion": "P 100%"}, {"frequency_cm-1": 327, "symmetry": "E", "allowed_in": "Raman and infrared", "gruneisen_parameter": 1.59, "slope_cm-1_per_GPa": 5.8, "kinetic_energy_and_motion": "P 81%, Zn 19%"}, {"frequency_cm-1": 332, "symmetry": "A", "allowed_in": "Raman", "gruneisen_parameter": 1.24, "slope_cm-1_per_GPa": 4.6, "kinetic_energy_and_motion": "P 100%"}, {"frequency_cm-1": 345, "symmetry": "B", "allowed_in": "Raman and infrared", "gruneisen_parameter": 1.16, "slope_cm-1_per_GPa": 4.5, "kinetic_energy_and_motion": "P 80%"}, {"frequency_cm-1": 372, "symmetry": "E", "allowed_in": "Raman and infrared", "gruneisen_parameter": 1.33, "slope_cm-1_per_GPa": 5.5, "kinetic_energy_and_motion": "P 74%, Ge 23%; stretches Ge–P"}, {"frequency_cm-1": 375, "symmetry": "A", "allowed_in": "Raman", "gruneisen_parameter": 1.23, "slope_cm-1_per_GPa": 5.2, "kinetic_energy_and_motion": "P 100%"}, {"frequency_cm-1": 392, "symmetry": "B", "allowed_in": "Raman and infrared", "gruneisen_parameter": 1.33, "slope_cm-1_per_GPa": 5.9, "kinetic_energy_and_motion": "P 85%; stretches Ge–P"}, {"frequency_cm-1": 471, "symmetry": "E", "allowed_in": "Raman and infrared", "gruneisen_parameter": 1.28, "slope_cm-1_per_GPa": 6.8, "kinetic_energy_and_motion": "Si 57%, P 42%; stretches Si–P"}, {"frequency_cm-1": 472, "symmetry": "B", "allowed_in": "Raman and infrared", "gruneisen_parameter": 1.31, "slope_cm-1_per_GPa": 7.0, "kinetic_energy_and_motion": "Si 53%, P 47%; stretches Si–P"}], "bulk_modulus_GPa": 89, "percent_change_of_axes_for_1_percent_of_volume": {"a": 0.34, "c": 0.32}}, "structure": {"cell": {"a": 5.413, "c": 10.595}, "sites": [["Zn", "2a", 0, 0, 0], ["Zn", "2c", 0, 0.5, 0.25], ["Ge", "2b", 0, 0, 0.5], ["Si", "2d", 0, 0.5, 0.75], ["P", "8g", 0.2395, 0.2563, 0.6277]], "relaxed_in": "r²SCAN", "starting_structure": "a calculated one from the Open Quantum Materials Database"}, "ground_state": {"method": "r²SCAN", "program": "dft", "energy_above_hull_meV_per_atom": 0, "magnetic_order": "none"}, "notes_on_the_results": {"notes": ["A separate calculation of its harmonic spectrum, by frozen waves, found no imaginary mode at its own wavevectors."]}, "run_times": {"this_property": ["r²SCAN relaxation in a fixed cell, 3 runs (8 atoms, 245 k-points): from 16 s (3 steps) to 44 s (2 steps) on 4 vCPUs, summing to 89 s.", "r²SCAN relaxation in a fixed cell, 2 runs (8 atoms, 245 k-points): 6 s (3 steps) and 8 s (1 step) on 16 vCPUs (AMD EPYC).", "r²SCAN DFPT Γ-point phonons with their ground state, 3 runs (8 atoms, 5×5×5 k-mesh): 13 to 14 s each on 16 vCPUs (AMD EPYC), summing to 41 s.", "Together these used 21 vCPU-minutes."]}}